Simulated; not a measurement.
{"material": "amorphous Ga₂₅As₂₄Ge₂₀Se₃₁", "family": "selector and phase-change alloys", "design": {"base": "Se", "second": "Ge", "second_percent": 20, "third": "Ga", "third_percent": 25, "fourth": "As", "fourth_percent": 24}, "nominal_atomic_percent": {"As": 24.0, "Ga": 25.0, "Ge": 20.0, "Se": 31.0}, "method": "One cell of this glass, which learned potentials quenched from the melt and DFT then relaxed. One cell's values scatter about the glass's. The melts were cooled under a load, which was chosen to bring six trial glasses near their measured densities. So fast a quench leaves more disorder than a real glass has, and the composition may really crystallise or unmix. VASP then calculated the cells in r²SCAN+rVV10 at one k-point, without spin. A cell counts as relaxed if no force is over 0.15 eV/Å. A learned potential proposes how the ions follow a strain or a field, and directions in which it slides are pinned. That can leave one cell's modulus a fifth too high. The moduli are Voigt's averages, an upper bound. Neighbours are counted within 0.4 Å of the sum of their covalent radii but not across four-membered rings, and their means are over the atoms. The mean bond length averages each kind of bond's median. The formation energy is from the elements' crystals and molecules, whose runs had their own cutoff and k-meshes, with no correction. The electrons' responses are plain r²SCAN's. The spectrum is of independent electrons on a finer mesh, with the empty bands raised by HSE06's shift. Tauc's line is fitted where α is 100,000 to 400,000 per cm. The index is at 1550 nm, from that spectrum alone. The index leaves out the defects' absorption, below the Tauc gap or under 0.25 eV in r²SCAN. A nearly gapless cell's index can be a fifth from the others'.", "check_against_measurements": {"summary": "Against measurements on chalcogenide films and glasses, this method's mean error, and its root-mean-square error in a change, were: density 3% low and 4% (32 cases, and 1 with no value); Young's modulus 14% low and 20% (32 cases); index 7% high and 11% (18 cases); dielectric constant κ 4% high and 24% (8 cases, and 2 with no value); Tauc gap 22% low and 29% (27 cases). Over amorphous materials of all sorts, they were 1% high and 2% for 50 bond lengths, and 1% high and 13% for 53 coordination numbers. Between like materials the Tauc gap did no better than predicting no change. There were too few cases to judge dielectric constant κ. No formation energy or thermal conductivity was compared.", "properties": {"density": {"bar": "met", "least_change_taken_as_resolved": "10%"}, "Young's modulus": {"bar": "missed, with an error in a change of 20%, against a bar of 13% and 44% for predicting no change", "least_change_taken_as_resolved": "22%"}, "refractive index": {"bar": "missed, with an error in a change of 11%, against a bar of 3.5% and 22% for predicting no change", "least_change_taken_as_resolved": "13%"}, "mean bond length": {"bar": "missed, with an error in a change of 2.7% among films, against a bar of 2% and 22% for predicting no change", "least_change_taken_as_resolved": "4%"}, "mean coordination number": {"bar": "missed, with an error in a change of 13% (15% among films), against a bar of 10% and 69% for predicting no change", "least_change_taken_as_resolved": "17%"}}, "failed": {"Tauc gap, between like materials": "an error in a change of 29%, against a bar of 9% and 24% for predicting no change"}}, "atoms_in_the_cell": {"As": 24, "Ga": 24, "Ge": 20, "Se": 31}, "density_g_per_cm3": 5.01, "youngs_modulus_gpa": 49.602, "mean_coordination": 3.374, "mean_bond_length_angstrom": 2.48, "formation_energy_ev_per_atom": -0.23, "bulk_modulus_gpa": 33.67, "shear_modulus_gpa": 19.77, "failures": [], "structure_from_the_learned_potential": {"cubic_cell_side_angstrom": 13.554, "positions_angstrom": {"As": [[11.063, 13.335, 12.994], [9.078, 6.671, 3.196], [12.021, 1.72, 6.311], [12.375, 5.242, 4.313], [13.231, 4.24, 2.229], [7.763, 10.794, 12.967], [7.696, 12.532, 2.858], [10.057, 6.756, 11.549], [0.228, 6.995, 10.621], [10.479, 9.156, 10.973], [2.543, 13.423, 7.021], [1.174, 8.029, 6.825], [3.07, 4.482, 11.138], [9.754, 2.353, 3.944], [4.455, 10.657, 7.476], [12.632, 6.38, 1.063], [2.699, 5.303, 13.397], [12.92, 7.464, 3.267], [7.681, 3.159, 2.907], [7.18, 8.196, 2.701], [11.398, 9.506, 13.227], [8.231, 5.606, 5.34], [6.584, 12.828, 5.062], [4.08, 9.547, 3.87]], "Ga": [[6.979, 1.11, 9.233], [3.913, 1.128, 1.293], [5.09, 5.836, 0.129], [7.636, 6.567, 10.692], [3.16, 0.057, 11.221], [10.162, 12.213, 2.64], [12.576, 9.179, 7.359], [0.769, 5.793, 5.73], [1.507, 2.747, 11.582], [3.133, 3.395, 3.934], [4.247, 0.414, 5.309], [8.324, 7.629, 6.751], [6.827, 3.267, 5.202], [4.324, 7.21, 4.491], [1.042, 7.074, 13.005], [2.038, 6.895, 8.881], [8.481, 13.33, 6.658], [11.13, 2.926, 2.008], [2.561, 9.971, 11.195], [12.015, 5.327, 10.722], [0.957, 1.598, 6.296], [5.383, 3.694, 11.112], [9.253, 1.446, 13.232], [5.178, 8.455, 8.189]], "Ge": [[7.632, 1.073, 1.561], [0.0, 10.9, 0.062], [9.235, 12.695, 10.52], [10.746, 8.329, 4.075], [12.503, 11.293, 6.108], [5.794, 10.485, 5.439], [6.006, 11.468, 1.117], [2.65, 9.904, 5.889], [1.134, 13.024, 3.135], [9.91, 11.344, 0.372], [10.226, 7.342, 0.432], [12.354, 1.257, 10.595], [1.251, 11.971, 5.499], [12.313, 2.772, 8.476], [7.921, 8.521, 0.333], [3.227, 4.764, 8.53], [10.995, 13.097, 6.859], [11.533, 10.719, 3.944], [10.382, 4.144, 5.592], [12.643, 8.976, 9.806]], "Se": [[12.879, 3.547, 12.213], [1.115, 2.095, 3.909], [1.97, 9.271, 13.507], [7.586, 8.397, 8.96], [13.494, 10.274, 2.56], [8.82, 1.649, 10.74], [5.069, 6.54, 6.68], [0.536, 10.84, 10.287], [2.086, 0.925, 13.256], [5.831, 0.289, 0.081], [3.745, 8.054, 10.19], [11.355, 12.665, 9.2], [6.176, 7.687, 12.418], [6.645, 4.838, 9.431], [10.923, 4.636, 8.707], [5.741, 6.282, 2.545], [3.664, 13.043, 3.071], [8.0, 2.169, 7.181], [4.51, 2.833, 5.876], [10.897, 7.611, 6.421], [4.299, 11.589, 11.309], [8.064, 9.744, 5.61], [6.534, 3.983, 13.138], [11.751, 0.415, 1.712], [4.479, 3.255, 2.043], [4.757, 1.626, 9.917], [7.476, 12.338, 8.712], [1.001, 3.891, 7.472], [1.268, 0.959, 9.883], [9.894, 3.689, 0.13], [2.432, 5.729, 3.926]]}}, "structure_relaxed_by_dft": {"cubic_cell_side_angstrom": 13.469, "positions_angstrom": {"As": [[11.131, 13.354, 12.901], [8.948, 6.685, 3.164], [11.952, 1.671, 6.182], [12.285, 5.168, 4.363], [13.186, 4.142, 2.304], [7.815, 10.702, 12.749], [7.575, 12.39, 2.79], [9.992, 6.757, 11.408], [0.221, 6.942, 10.584], [10.401, 9.195, 10.929], [2.505, 13.33, 6.91], [1.116, 7.968, 6.776], [3.013, 4.516, 11.087], [9.671, 2.286, 3.977], [4.41, 10.602, 7.498], [12.489, 6.309, 1.1], [2.605, 5.215, 13.406], [12.839, 7.345, 3.297], [7.656, 3.14, 2.829], [7.084, 8.262, 2.766], [11.365, 9.524, 13.17], [8.176, 5.55, 5.237], [6.515, 12.76, 4.99], [4.07, 9.51, 3.891]], "Ga": [[6.942, 1.154, 9.193], [3.886, 1.112, 1.235], [5.013, 5.761, 0.191], [7.578, 6.543, 10.624], [3.091, 0.063, 11.135], [10.042, 12.152, 2.636], [12.446, 9.095, 7.35], [0.756, 5.707, 5.754], [1.506, 2.731, 11.482], [3.145, 3.411, 3.911], [4.19, 0.366, 5.178], [8.264, 7.583, 6.677], [6.751, 3.139, 5.105], [4.291, 7.176, 4.52], [1.001, 7.034, 12.964], [2.015, 6.828, 8.828], [8.412, 13.246, 6.569], [11.086, 2.854, 2.089], [2.586, 9.881, 11.141], [11.939, 5.244, 10.681], [0.955, 1.59, 6.16], [5.305, 3.7, 11.036], [9.252, 1.491, 13.151], [5.157, 8.407, 8.181]], "Ge": [[7.6, 1.042, 1.518], [0.096, 10.902, 0.058], [9.17, 12.631, 10.469], [10.681, 8.253, 4.093], [12.392, 11.188, 6.097], [5.77, 10.437, 5.477], [5.928, 11.397, 0.886], [2.622, 9.833, 5.904], [1.069, 12.728, 3.038], [9.889, 11.389, 0.324], [10.222, 7.334, 0.332], [12.222, 1.243, 10.502], [1.207, 11.849, 5.453], [12.207, 2.757, 8.368], [7.889, 8.503, 0.432], [3.283, 4.766, 8.443], [10.905, 13.014, 6.765], [11.438, 10.629, 3.908], [10.232, 4.103, 5.652], [12.57, 8.934, 9.785]], "Se": [[12.784, 3.444, 12.146], [1.144, 2.119, 3.774], [2.009, 9.202, 13.459], [7.559, 8.382, 8.904], [0.01, 10.246, 2.568], [8.814, 1.705, 10.655], [5.097, 6.505, 6.669], [0.574, 10.791, 10.221], [2.006, 0.919, 13.172], [5.816, 0.339, 13.438], [3.755, 7.945, 10.178], [11.241, 12.53, 9.101], [6.164, 7.642, 12.434], [6.618, 4.813, 9.348], [10.805, 4.625, 8.692], [5.712, 6.285, 2.57], [3.628, 12.86, 2.937], [7.948, 2.182, 7.127], [4.461, 2.775, 5.866], [10.842, 7.483, 6.419], [4.294, 11.532, 11.286], [8.067, 9.748, 5.587], [6.522, 3.974, 13.023], [11.728, 0.404, 1.752], [4.486, 3.224, 2.022], [4.687, 1.62, 9.83], [7.425, 12.289, 8.668], [1.038, 3.851, 7.417], [1.246, 0.971, 9.753], [9.895, 3.74, 0.229], [2.411, 5.729, 3.944]]}}, "run_times": ["melt and quench on a learned NEP in LAMMPS, and an anneal on PET-MAD-S 1.6, 6 runs (99 to 101 atoms): 1,168 to 1,708 s each on 4 vCPUs (AMD EPYC).", "r²SCAN+rVV10 relaxation in VASP, 6 runs (99 to 101 atoms): 306 to 936 s each on 16 vCPUs (AMD EPYC, Intel Xeon).", "r²SCAN response to a field in VASP, with no result: 5,063 s on 16 vCPUs (AMD EPYC).", "r²SCAN+rVV10 elastic constants in VASP, 6 runs (99 to 101 atoms): 746 to 939 s each on 16 vCPUs (AMD EPYC).", "HSE06 levels in VASP, 4 runs (99 to 101 atoms): 155 to 285 s each on 16 vCPUs (AMD EPYC).", "r²SCAN optical spectrum in VASP, 4 runs (99 to 101 atoms): 325 to 504 s each on 16 vCPUs (AMD EPYC).", "r²SCAN response to a field in VASP, 3 runs (99 to 101 atoms): 1,514 to 2,181 s each on 16 vCPUs (AMD EPYC).", "r²SCAN+rVV10 force constants in VASP, 3 runs (99 to 101 atoms): 582 to 808 s each on 16 vCPUs (AMD EPYC)."]}